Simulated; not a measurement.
{"formula": "Ba3SrS4", "space_group": "Cmmm", "property": "Bader charges", "method": {"name": "r²SCAN+rVV10, with Bader's analysis of the density", "program": "our DFT code", "known_error": "In our tests on over 100 crystals, our DFT code's and VASP's mean charges of an element differed by 0.01 e in the median, and by about 0.3 e at most, in perchlorates, where our DFT code's match a calculation with all the electrons."}, "notes": ["A Bader charge is not an oxidation state: in a salt it's usually smaller, and in an alloy it also counts how the atoms share the space.", "Our own script averages the atoms' charges, and gives any maximum of the density on a bond between two like atoms of a non-metal or metalloid to those atoms.", "The remaining notes are on the crystal's structure and ground state.", "The gap in r²SCAN+rVV10 is typically 20 to 30% too narrow, by our tests."], "values": {"mean_charges_e": {"Ba": 1.46, "Sr": 1.54, "S": -1.48}, "mean_basin_volumes_Å3": {"Ba": 27.3, "Sr": 20.1, "S": 37.1}}, "structure": {"cell": {"a": 8.916, "b": 12.602, "c": 4.456}, "sites": [["Ba", "2a", 0, 0, 0], ["Ba", "4f", 0.25, 0.25, 0.5], ["Sr", "2b", 0.5, 0, 0], ["S", "4h", 0.2591, 0, 0.5], ["S", "4i", 0, 0.255, 0]], "relaxed_in": "r²SCAN+rVV10", "starting_structure": "a calculated one from the Alexandria database"}, "ground_state": {"method": "r²SCAN+rVV10", "program": "our DFT code", "energy_above_hull_meV_per_atom": 15, "magnetic_order": "none"}, "run_times": {"this_property": ["Our DFT code, r²SCAN+rVV10 single point with Bader charges (8 atoms, 144 k-points): 17 s on 4 vCPUs (AMD EPYC)."]}}